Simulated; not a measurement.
{"formula": "MnPt5Zn6", "space_group": "Cmmm", "property": "orbital make-up of the electronic states", "method": {"name": "r²SCAN, with Löwdin's projections of the states", "program": "our DFT code", "known_error": "In our tests on 61 crystals, our DFT code and VASP agreed within 0.05 eV on a centre and 1 point on a share nine times in ten, but another choice of orbitals often changes a share by 10 to 60% of itself, and typically moves a centre by 0.1 eV, or by 0.3 for an early metal's d and 0.7 for a metal's p."}, "notes": ["Our DFT code projects the states on free atoms' orbitals, made orthogonal by Löwdin's method, and our own script averages over energy, so counts and shares are approximate.", "A shell's centre is the mean energy of the middle 80% of its filled states, over all its element's atoms, and its marks are the means around their 10% and 90% points. Its count includes its share of the bonds, so a formally empty shell has one too.", "In our tests against measurement (in arXiv:1505.05245 and arXiv:2007.11150), r²SCAN put the d states of Zn and Cd 1.6 to 3.2 eV too high.", "Energies are from the Fermi level, and states are counted down to −12 eV, or −17 for Zn 3d. A shell may have gaps between its marks, so its centre is a mean and needn't be a level. Weight in a distant band can pull a mark far out, and the centre too.", "Densities of states are of both spins, and are converged to about 5%, except beside narrow peaks and in dips. Those at the Fermi level are averaged over about 0.1 eV, so beside a steep edge they take in its tail.", "These states are calculated without spin–orbit coupling, which would split Pt 5d.", "The remaining notes are on the crystal's structure and ground state.", "r²SCAN can give a metal moments that are too large, or that the real one lacks, and can choose the wrong order."], "caution": "Some of these results are doubtful; see the notes after them.", "structure": {"cell": {"a": 3.976, "b": 12.054, "c": 7.113}, "sites": [["Mn", "2a", 0, 0, 0], ["Pt", "2d", 0, 0, 0.5], ["Pt", "4i", 0, 0.342, 0], ["Pt", "4j", 0, 0.3328, 0.5], ["Zn", "4l", 0, 0.5, 0.2585], ["Zn", "8n", 0, 0.1701, 0.2511]], "relaxed_in": "r²SCAN", "starting_structure": "a calculated one from the Alexandria database"}, "values": {"filled_shells": {"Mn 3d": {"electrons_per_atom": 5.6, "centre_eV": -3.29, "lower_mark_eV": -5.1, "upper_mark_eV": -1.5}, "Pt 5d": {"electrons_per_atom": 9.3, "centre_eV": -3.5, "lower_mark_eV": -6.2, "upper_mark_eV": -1.8}, "Zn 3d": {"electrons_per_atom": 10.0, "centre_eV": -7.51, "lower_mark_eV": -8.0, "upper_mark_eV": -6.5}}, "states_at_the_fermi_level_per_eV_per_atom": 0.25, "mean_states_per_eV_per_atom_in_ranges_from_the_fermi_level": {"−1.5 to 0 eV": 0.34, "−0.3 to 0 eV": 0.26, "0 to 0.3 eV": 0.25, "0 to 1.5 eV": 0.33}, "shares_at_the_fermi_level_percent": {"Pt 5d": 29, "Mn 3d": 13, "Zn 3d": 2, "the rest": 56}, "states_at_the_fermi_level_per_eV_per_atom_of_its_element": {"Mn 3d": 0.4, "Pt 5d": 0.17, "Zn 3d": 0.009}}, "ground_state": {"method": "r²SCAN", "program": "our DFT code", "energy_above_hull_meV_per_atom": 24, "magnetic_order": "antiferromagnetic"}, "notes_on_the_results": {"notes": ["Within 1.5 eV of the Fermi level the density of states, per eV and atom and averaged over about 0.1 eV, is highest (0.53) at the lower end of that range. Within 1.5 eV of the Fermi level it is lowest (0.22) at +0.60 eV.", "The rest of the states lies in shells that aren't named, such as most elements' outer s, or in no orbital, as between the atoms. At the Fermi level it is so large that the named shells are a poor description. Most metals' empty p shells aren't projected on, so their neighbours' counts and shares take in part of that weight."]}, "run_times": {"this_property": ["Our DFT code, r²SCAN single point with density of states (24 atoms, 135 k-points, 918-point k-mesh for the density of states, spin-polarised): 89 s on 16 vCPUs (AMD EPYC)."]}}